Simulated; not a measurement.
{"formula": "Na3Mg2NpS6", "space_group": "C2/m", "property": "Mössbauer parameters", "of": {"nucleus": "237Np"}, "method": {"name": "r²SCAN", "program": "dft", "known_error": "In our tests its isomer shifts missed 6 measured ones by 6 mm/s on average, of a range of 92."}, "notes": ["The parameters are for atoms at rest. They are calculated with harder PAW data than usual. Velocities are for the γ ray of 59.54 keV. The coupling is eQVzz, for the ground level's tabulated quadrupole moment Q of +3886 mb (Stone, IAEA, INDC(NDS)-0833, 2021).", "The isomer shift is against NpAl₂, from the density at the nucleus by a straight line that is fitted to the measured shifts of 6 sites. So few sites, of which only one is in a metal, make the known error itself unsure. The one of Np(VI) was missed by 16 mm/s when it was left out of the fit. We haven't compared this nucleus's calculated couplings with measured ones.", "Spin–orbit coupling is left out, which can move the gradients at and beside Np. In our tests it moved some heavy elements' by next to nothing, and Bi's in Bi₂Se₃ by over half.", "The gradients are those of the magnetic state, whose order, uneven filling of the orbitals or slight distortion can give a site a gradient or an asymmetry that the structure's symmetry forbids.", "The remaining notes are on the crystal's structure and ground state.", "A partly filled 5f shell has several states in r²SCAN, and a calculation can end in one that is up to 0.1 eV per atom above the lowest, with another gap and another ranking of the magnetic orders.", "The ground state's moments on neptunium are the spins alone, without the orbital moments that spin–orbit coupling brings. The real moments on neptunium, and their order, may be quite different, or they may vanish.", "r²SCAN puts the filled 5f levels of neptunium too high and the empty ones too low, so the real gap may be much wider than r²SCAN's.", "With spin–orbit coupling a gap in r²SCAN is usually too narrow, so it needn't be nearer the real one than the gap without.", "r²SCAN can choose the wrong magnetic order, or give one to a crystal that really has none."], "values": {"sites": {"Np": {"isomer_shift_mm_per_s": -21, "quadrupole_coupling_mm_per_s": null}}}, "structure": {"cell": {"a": 6.574, "b": 11.393, "c": 6.968, "beta": 108.3}, "sites": [["Na", "2a", 0, 0, 0], ["Na", "4g", 0, 0.3321, 0], ["Mg", "4h", 0, 0.1667, 0.5], ["Np", "2d", 0, 0.5, 0.5], ["S", "4i", 0.2422, 0, 0.7201], ["S", "8j", 0.2393, 0.3342, 0.7208]], "relaxed_in": "r²SCAN", "starting_structure": "a calculated one from the Alexandria database"}, "ground_state": {"method": "r²SCAN", "program": "dft", "energy_above_hull_meV_per_atom": 19, "magnetic_order": "antiferromagnetic"}, "notes_on_the_results": {"notes": ["At Np the calculation gives a quadrupole coupling eQVzz of +24.54 mm/s, from Vzz = +12.5 at 56° to its shortest bond (to S) and η = 0.03, with Vzz in 10²¹ V/m².", "No quadrupole coupling is given as a value, since the f shell may be partly filled, and this calculation can't be relied on for which of its orbitals are filled.", "No hyperfine field is given, since at Np it usually comes mostly from the 5f electrons' orbital moment, which needs spin–orbit coupling."]}, "run_times": {"this_property": ["r²SCAN single point with electric field gradients (24 atoms, 96 k-points, spin-polarised, 800 eV cutoff): 1.9 min on 16 vCPUs (AMD EPYC)."]}}